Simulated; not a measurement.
{"formula": "InAl3As4", "space_group": "P-43m", "property": "point defect", "of": {"defect": "In vacancy"}, "method": {"name": "r²SCAN supercell at one k-point, searched from several starting structures in PBEsol, corrected for its size, and set against HSE06's band edges, with the energies of the states that are stable or nearly so from a larger supercell of 96 atoms", "program": "VASP 6.6.1, with our DFT code for the band edges and the permittivity, and pydefect 0.10.1 for the correction", "known_error": "This sort of defect wasn't checked systematically, but donors' levels deeper than 0.1 eV were 0.4 eV from measured ones on average, and anion vacancies' 0.6 eV; formation energies were 0.5 eV off for Schottky and Frenkel pairs, nearly all in halides, and a like calculation of neutral oxygen vacancies was 0.8 eV off; those tests had no larger supercell."}, "notes": ["At a charge of −1 or above, the vacancy's holes can bond the anions around it in many ways. So further starting structures brought those anions together, or moved one towards the empty site. The most promising new structures, if any, were also relaxed in r²SCAN, and count where it finds them clearly lower. A still lower one isn't ruled out.", "The remaining notes are on the crystal's structure and ground state.", "The gap in r²SCAN is typically 20 to 30% too narrow, by our tests."], "caution": "Some of these results are doubtful; see the notes after them.", "structure": {"cell": {"a": 5.78}, "sites": [["In", "1a", 0, 0, 0], ["Al", "3c", 0, 0.5, 0.5], ["As", "4e", 0.2606, 0.2606, 0.2606]], "relaxed_in": "r²SCAN", "starting_structure": "an ordered model of a disordered alloy, made by putting other elements into a structure from the Materials Project or the Crystallography Open Database and relaxing it with the learned potential PET-OMat"}, "values": {"host_band_gap_eV": 2.18, "stable_charges": null, "transition_levels": [{"charges": "+3/+1", "above_valence_band_eV": null, "below_conduction_band_eV": null}, {"charges": "+1/0", "above_valence_band_eV": null, "below_conduction_band_eV": null}, {"charges": "0/-1", "above_valence_band_eV": null, "below_conduction_band_eV": null}, {"charges": "-1/-2", "above_valence_band_eV": 1.02, "below_conduction_band_eV": 1.16}, {"charges": "-2/-3", "above_valence_band_eV": 1.35, "below_conduction_band_eV": 0.82}], "formation_energy_with_fermi_level_at_valence_band_top_eV": {"+3": null, "+2": null, "+1": null, "0": 3.26, "-1": 3.87, "-2": 4.89, "-3": 6.25}, "formation_energy_with_fermi_level_in_mid_gap_eV": 2.71, "growth_for_these_energies": {"favours_the_defect": "most", "chemical_potentials_from_elements_at_0_K_eV": {"In": -0.78}, "in_equilibrium_with": ["the phases into which the crystal would decompose, in its place", "elemental As", "solid InAs from the Materials Project"]}, "opposite_growth": {"chemical_potentials_from_elements_at_0_K_eV": {"In": 0.0}, "in_equilibrium_with": ["the phases into which the crystal would decompose, in its place", "elemental In"], "adds_to_formation_energy_eV": 0.78}, "unpaired_electrons": {"+3": null, "+1": null, "0": 3, "-1": null, "-2": 1, "-3": null}}, "ground_state": {"method": "r²SCAN", "program": "our DFT code", "energy_above_hull_meV_per_atom": 11, "magnetic_order": "none"}, "notes_on_the_results": {"notes": ["Charges from +3 to −3 were calculated, in a supercell of 48 atoms whose images lie 10.0 Å apart. There, at one mean-value k-point, away from Γ, VASP relaxed about 34 defect structures with PBEsol, and then, with r²SCAN, the best at each charge that the defect held. A relaxation stops, often at its first step in the second functional, once it is predicted to gain under 4 meV more in the first or 8 meV in the second, and that gain is counted. One that runs out of steps may have up to 50 meV left. The size correction (after Kumagai and Oba) uses a static permittivity of 11.2.", "Aligned by the mean electrostatic potential, HSE06's valence-band top lies 0.21 eV below r²SCAN's, and its conduction-band bottom 0.08 eV above r²SCAN's, whose gap is 1.88 eV with the supercell's settings. Unless it is said below, a deep level stays put while those edges move, so its depth changes by that edge's shift.", "With r²SCAN, VASP also relaxed the states that are stable or nearly so in a larger supercell, of 96 atoms whose images lie 14.2 Å apart, and corrected them likewise. That changed their energies by −0.05 eV at +3, −0.11 eV at +2, −0.09 eV at +1, −0.08 eV at 0, −0.13 eV at −1, −0.14 eV at −2 and −0.12 eV at −3. The results include those changes, while the structures, the relaxation that follows a capture and any other state's energy are the first cell's. A still larger cell might move the formation energy by up to as much again, either way.", "At a charge of −3, its 4 nearest As (at first 2.61 Å away) move about 0.3 Å inwards. At a charge of −2, with one unpaired electron and 71% of the atoms' spin on four As, its 4 nearest As (at first 2.61 Å away) move about 0.25 Å inwards. At a charge of −1, with two unpaired electrons and 56% of the atoms' spin on two As, its 4 nearest As (at first 2.61 Å away) move by 0.1 to 0.3 Å inwards. At a charge of 0, with three unpaired electrons and 74% of the atoms' spin on four As, its 4 nearest As (at first 2.61 Å away) move about 0.15 Å inwards. At a charge of +3, one As atom nearby moves 2.4 Å, into the empty site, and then has 3 As at 2.49 Å.", "At a charge of +1 it or the atoms near it can rearrange, but the best such structure that was found misses being stable by 0.22 eV where it comes nearest: one As atom nearby moves 2.5 Å, into the empty site, and then has 3 As at 2.51 Å.", "These energies put the crystal 11 meV per atom above its competing phases of other formulas, which is within the functional's error, so it is taken as level with them, which narrows the chemical potentials' range or fixes them.", "Where this defect's charge is +3 or +2, an atom has left its site, or a carrier lies some way off, so the defect has no clear centre. The size correction's point charge is then put at whichever of several places, among the defect's parts, makes the correction largest. One point charge describes so extended a defect only roughly, so those energies and their levels are less sure.", "The closed shell at a charge of +1 came out unstable beside a stable open one, from whose structure it wasn't started. So a lower form or spin of it may have been missed, and its energy and levels aren't settled.", "With the Fermi level near enough to the conduction-band bottom its energy is below zero, so it would form until it had pushed the Fermi level back.", "The size correction reaches 2.2 eV in the first supercell, so the energy at a charge of −3 is less sure. Each charge's spin was chosen at a k-point that splits degenerate levels, and in PBEsol unless another came close there, so a higher one may be the true one. At a charge of +3 it has in effect become As on In's site beside a vacancy of As. No barrier to that change was calculated, so a plain vacancy may persist, with other levels. Only the nearest neighbours are listed, so longer bonds may be left out.", "Separate calculations, on this crystal or similar ones, suggest that, at a charge of +3, +2, +1, −1 or −3, the vacancy may have a lower structure than this search found. So the values that this is estimated to change most aren't given, and others may be off by some tenths of an eV. The other values and notes are for the structures that were found, which may persist behind a barrier that wasn't calculated."]}, "run_times": {"this_property": ["Our DFT code, r²SCAN single point (8 atoms, 54 k-points): 5 s on 4 vCPUs (AMD EPYC).", "Our DFT code, HSE06 single point (8 atoms, 54 k-points): 14 s on 16 vCPUs (AMD EPYC).", "Our DFT code, r²SCAN single point with band energies (8 atoms, 5×5×5 k-mesh, bands at 4 k-points): 5 s on 4 vCPUs (AMD EPYC).", "Our DFT code, r²SCAN DFPT Γ-point phonons, permittivity and Born charges with their ground state (8 atoms, 5×5×5 k-mesh, further k-points of its own for the field's response): 29 s on 16 vCPUs (AMD EPYC).", "pydefect, finite-size charge corrections, 47 runs: 1 to 5 s each on 4 vCPUs, summing to 1.9 min.", "Its runs, timed or not, include those on the perfect crystal, and any on an element, but not those behind its hull of competing phases."]}}